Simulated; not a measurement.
{"formula": "FeAl12", "space_group": "Im-3", "property": "magnetic ground state among collinear orders", "method": {"name": "r²SCAN", "program": "dft", "known_error": "On metals of V to Ni other than oxides and halides in our tests, it told rightly whether a magnet has a net moment or is an antiferromagnet in 82 of 96, made strong magnets' net moments 14% too large on average, and gave moments to 13 of 22 that have no magnetic order. Its competing phases and elements may have used one too. Put on one zero, their energies agreed within 0.13 meV per atom in nine of ten, but about one magnetic run in fifty ended in another state."}, "notes": ["The moments are spins alone, and a site's is that within a sphere whose radius is about 0.4 of its atom's shortest bond.", "r²SCAN puts the magnetic metals Cr, Fe and Co too low in energy beside many of their compounds, so one that has been made can seem unstable, most of all where that element is among its competing phases.", "r²SCAN can give a metal moments that are too large, or that the real one lacks, and can choose the wrong order."], "values": {"magnetic_order": "antiferromagnetic", "kind_of_order_is_decided_in_this_method": true, "net_moment_μB_per_formula_unit": 0.0, "site_moments_μB": {"Fe": [1.53, -1.53]}}, "structure": {"cell": {"a": 7.426}, "sites": [["Fe", "2a", 0, 0, 0], ["Al", "24g", 0, 0.1874, 0.3051]], "relaxed_in": "r²SCAN", "starting_structure": "a calculated one, made by putting other elements into a structure from the Materials Project or the Crystallography Open Database and relaxing it with the learned potential PET-OMat"}, "ground_state": {"method": "r²SCAN", "program": "dft", "energy_above_hull_meV_per_atom": 24}, "notes_on_the_results": {"notes": ["Spins are opposed in all of the Fe–Fe pairs at 6.43 Å and in none at 7.43 Å. The spins form alternating (100) layers, 3.7 Å apart.", "This is the lowest state found from five collinear starts. With the two compared states relaxed and with the full k-points, this state lies 46 meV per Fe below the state without moments."]}}